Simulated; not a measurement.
{"formula": "Ta", "space_group": "P6_3/mmc", "property": "Bader charges", "method": {"name": "r²SCAN, with Bader's analysis of the density", "program": "our DFT code", "known_error": "In our tests on over 100 crystals, our DFT code's and VASP's mean charges of an element differed by 0.01 e in the median, and by about 0.3 e at most, in perchlorates, where our DFT code's match a calculation with all the electrons."}, "notes": ["Sites are numbered by element in the order of the structure's list, and are given only where an element's atoms differ by 0.05 e or more.", "A Bader charge is not an oxidation state: in a salt it's usually smaller, and in an alloy it also counts how the atoms share the space.", "Our own script averages the atoms' charges, and gives any maximum of the density on a bond between two like atoms of a non-metal or metalloid to those atoms.", "Electrons between the atoms, as in an electride, count as an atom's unless the density has a maximum there.", "The values leave out spin–orbit coupling."], "caution": "The crystal's structure or ground state is in some doubt; see the notes after the results.", "structure": {"cell": {"a": 5.446, "c": 8.67}, "sites": [["Ta", "2a", 0, 0, 0], ["Ta", "4f", "1/3", "2/3", 0.0621], ["Ta", "6h", 0.8294, 0.6588, 0.25]], "relaxed_in": "r²SCAN", "starting_structure": "a calculated one from the Open Quantum Materials Database"}, "values": {"mean_charges_e": {"Ta": 0.0}, "charges_of_unlike_sites_e": {"Ta1": -0.43, "Ta2": 0.6, "Ta3": -0.26}, "mean_basin_volumes_Å3": {"Ta": 18.6}}, "ground_state": {"method": "r²SCAN", "program": "our DFT code", "energy_above_hull_meV_per_atom": 96, "magnetic_order": "none"}, "notes_on_the_results": {"notes": ["The remaining notes are on the crystal's structure and ground state.", "The crystal lies 96 meV per atom above another structure of this formula, a measured one (COD 2105715) in space group P-42_1m."]}, "run_times": {"this_property": ["Our DFT code, r²SCAN single point with Bader charges (12 atoms, 486 k-points): 73 s on 4 vCPUs (Intel Xeon)."]}}